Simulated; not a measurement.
{"formula": "Pd6Zn", "space_group": "R-3m", "property": "orbital make-up of the electronic states", "method": {"name": "r²SCAN, with Löwdin's projections of the states", "program": "our DFT code", "known_error": "In our tests on 61 crystals, our DFT code and VASP agreed within 0.05 eV on a centre and 1 point on a share nine times in ten, but another choice of orbitals often changes a share by 10 to 60% of itself, and typically moves a centre by 0.1 eV, or by 0.3 for an early metal's d and 0.7 for a metal's p."}, "notes": ["Our DFT code projects the states on free atoms' orbitals, made orthogonal by Löwdin's method, and our own script averages over energy, so counts and shares are approximate.", "A shell's centre is the mean energy of the middle 80% of its filled states, over all its element's atoms, and its marks are the means around their 10% and 90% points. Its count includes its share of the bonds, so a formally empty shell has one too.", "In our tests against measurement (in arXiv:1505.05245 and arXiv:2007.11150), r²SCAN put the d states of Zn and Cd 1.6 to 3.2 eV too high.", "Energies are from the Fermi level, and states are counted down to −12 eV, or −17 for Zn 3d. A shell may have gaps between its marks, so its centre is a mean and needn't be a level. Weight in a distant band can pull a mark far out, and the centre too.", "Densities of states are of both spins, and are converged to about 5%, except beside narrow peaks and in dips. Those at the Fermi level are averaged over about 0.1 eV, so beside a steep edge they take in its tail.", "The rest of the states lies in shells that aren't named, such as most elements' outer s, or in no orbital, as between the atoms. Most metals' empty p shells aren't projected on, so their neighbours' counts and shares take in part of that weight."], "values": {"filled_shells": {"Pd 4d": {"electrons_per_atom": 9.4, "centre_eV": -2.4, "lower_mark_eV": -4.4, "upper_mark_eV": -0.6}, "Zn 3d": {"electrons_per_atom": 10.0, "centre_eV": -6.86, "lower_mark_eV": -6.9, "upper_mark_eV": -6.3}}, "states_at_the_fermi_level_per_eV_per_atom": 1.18, "mean_states_per_eV_per_atom_in_ranges_from_the_fermi_level": {"−1.5 to 0 eV": 1.94, "−0.3 to 0 eV": 1.3, "0 to 0.3 eV": 0.73, "0 to 1.5 eV": 0.37}, "shares_at_the_fermi_level_percent": {"Pd 4d": 90, "the rest": 10}, "states_at_the_fermi_level_per_eV_per_atom_of_its_element": {"Pd 4d": 1.24, "Zn 3d": 0.019}}, "structure": {"cell": {"a": 4.374, "c": 18.78}, "sites": [["Pd", "6c", 0, 0, 0.1402], ["Pd", "6c", 0, 0, 0.2879], ["Pd", "6c", 0, 0, 0.4295], ["Zn", "3a", 0, 0, 0]], "relaxed_in": "r²SCAN", "starting_structure": "a calculated one from the Alexandria database"}, "ground_state": {"method": "r²SCAN", "program": "our DFT code", "energy_above_hull_meV_per_atom": 70, "magnetic_order": "none"}, "notes_on_the_results": {"notes": ["Within 1.5 eV of the Fermi level the density of states, per eV and atom and averaged over about 0.1 eV, is highest (3.04) at −0.75 eV. It stays above half of that from −1.53 to −0.48 eV, which reaches beyond those 1.5 eV. Within 1.5 eV of the Fermi level it is lowest (0.22) at +0.95 eV."]}, "run_times": {"this_property": ["Our DFT code, r²SCAN single point with density of states (7 atoms, 10×10×10 k-mesh, 18×18×18 k-mesh for the density of states): 39 s on 16 vCPUs (Intel Xeon)."]}}